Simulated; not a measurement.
{"formula": "Cu2PtSi", "space_group": "Immm", "property": "band gap", "method": {"name": "HSE06, without phonons or spin–orbit coupling", "program": "dft", "known_error": "In our tests HSE06 closed several narrow gaps, of up to 0.3 eV, and an optical one of 0.75 eV. A zero can also be false where the real crystal has a lower symmetry."}, "structure": {"cell": {"a": 3.38, "b": 3.727, "c": 8.046}, "sites": [["Cu", "4i", 0, 0, 0.2605], ["Pt", "2b", 0, 0.5, 0.5], ["Si", "2d", 0.5, 0, 0.5]], "relaxed_in": "r²SCAN", "starting_structure": "a calculated one from the Alexandria database"}, "values": {"band_gap_eV": 0.0, "band_gap_with_spin_orbit_eV": null}, "ground_state": {"method": "r²SCAN", "program": "dft", "energy_above_hull_meV_per_atom": 80, "band_gap_eV": 0.0, "band_gap_with_spin_orbit_eV": 0.0, "magnetic_order": "none"}, "notes_on_the_results": {"notes": ["HSE06 with spin–orbit coupling wasn't run, since so plain a metal would have no gap with it either."]}, "run_times": {"this_property": ["HSE06 single point with band energies (4 atoms, 384 k-points, bands at 8 k-points): 8 s on 16 vCPUs (AMD EPYC)."]}}